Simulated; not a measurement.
{"formula": "Cs10Po4Se", "space_group": "I4/m", "property": "electric field gradients and quadrupole couplings", "method": {"name": "r²SCAN+rVV10", "program": "dft", "known_error": "In our tests on 74 crystals, 83 quadrupole couplings of various elements lay typically 10% from the measured ones, and within 25% four times in five, though small ones can be far off."}, "notes": ["The gradients are for atoms at rest. Vzz is the tensor's principal value of largest size. A coupling is the size of eQVzz/h, for the isotope's tabulated quadrupole moment Q (Stone, IAEA, INDC(NDS)-0833, 2021). A site's number counts its element's sites in the structure's order.", "Spin–orbit coupling is left out, which can move the gradients at and beside Po. In our tests it moved some heavy elements' by next to nothing, and Bi's in Bi₂Se₃ by over half.", "We haven't compared a gradient at Po with measurement, so the known error doesn't cover it.", "The remaining notes are on the crystal's structure and ground state.", "Nearly all the compounds of Po from which the hull is built are copies of like elements' compounds, so a missing competing phase is likelier than usual.", "Without spin–orbit coupling, the gap in r²SCAN+rVV10 of a compound of Pb, Bi or Po can be far wider than the real one, as it is in PbTe and Bi₂Te₃.", "With spin–orbit coupling a gap in r²SCAN+rVV10 is usually too narrow, so it needn't be nearer the real one than the gap without."], "caution": "Some of these results are doubtful; see the notes after them.", "values": {"sites": {"Cs1": {"Vzz_1e21_V_per_m2": 0.69, "asymmetry": 0.0, "Vzz_axis": "along c", "isotope": "133Cs", "quadrupole_coupling_size_MHz": 0.057, "highest_NQR_line_MHz": 0.012}, "Cs2": {"Vzz_1e21_V_per_m2": -2.39, "asymmetry": 0.26, "Vzz_axis": "towards a neighbouring Se", "isotope": "133Cs", "quadrupole_coupling_size_MHz": 0.198, "highest_NQR_line_MHz": 0.042}, "Po": {"Vzz_1e21_V_per_m2": 1.33, "asymmetry": 0.88}, "Se": {"Vzz_1e21_V_per_m2": 0.063, "asymmetry": 0.0}}}, "structure": {"cell": {"a": 14.053, "c": 8.908}, "sites": [["Cs", "4d", 0, 0.5, 0.25], ["Cs", "16i", 0.0957, 0.1918, 0.2379], ["Po", "8h", 0.2033, 0.399, 0], ["Se", "2a", 0, 0, 0]], "relaxed_in": "r²SCAN+rVV10", "starting_structure": "a guess, made by putting other elements into another crystal's structure, with its cell estimated from like compounds, by learned potentials and a fit to DFT's volumes"}, "ground_state": {"method": "r²SCAN+rVV10", "program": "dft", "energy_above_hull_meV_per_atom": 29, "magnetic_order": "none"}, "notes_on_the_results": {"notes": ["Where the asymmetry is near 1, Vzz's sign and axis say little."]}, "run_times": {"this_property": ["r²SCAN+rVV10 single point with electric field gradients (15 atoms, 45 k-points): 25 s on 16 vCPUs (Intel Xeon)."]}}